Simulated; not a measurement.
{"pair": "Ne–Pb", "atomic_numbers": [10, 82], "series": ["Short-range repulsion between Ne and another atom", "Short-range repulsion between Pb and another atom"], "about": "The energy of two neutral atoms as they're pushed together, over that of the separate atoms in the same method. It sets how an ion scatters and slows in plasma etching, sputtering and implantation. Each value is that of the lowest electronic state found with the nuclei at rest. A real collision can be too fast to stay in that state, and can eject electrons, and in a solid the neighbours change the last few eV.", "method": "All-electron calculations in PySCF, spin-unrestricted, with scalar relativity (spin-free X2C), Gaussian nuclei, density fitting and no spin–orbit coupling. The basis is Dyall's uncontracted all-electron triple-zeta one, to which we added even-tempered diffuse functions, and d and f functions in its gaps. It has no counterpoise correction. Of the functionals, r²SCAN is the main one, and only ωB97M-V has a term for dispersion.", "search": "At each distance r²SCAN searched the spins and the numbers of filled σ, π, δ and φ orbitals, in the like double-zeta basis, with real orbitals and the symmetry C2v. It moved one electron at a time, tried the neighbouring distances' configurations and orbitals, and tried opposite spins on the two atoms. The other methods ranked up to twelve of its configurations within 2 eV of its lowest, in that basis. Its own lowest few and each of theirs were then run in the triple-zeta basis, where each method gives its lowest. They all start from r²SCAN's orbitals, so they can miss a state that it puts higher or lacks, as where Hartree–Fock would part the two spins further, or slide into another of the same symmetry. No solution's stability was tested, so one may be a saddle point, and too high. For each free atom, up to eight within 2 eV were run in every method. A d-block atom was also run from every high-spin filling of its s and d orbitals, and of their hybrids. Under about 100 eV, Hartree–Fock then made a like search of its own for the pair, and gives the lower of its two results. MP2 and CCSD(T) weren't run on that search's states.", "correlated_methods": "CCSD(T) is unrestricted MP2 in the triple-zeta basis, plus the difference between CCSD(T) and MP2 in the double-zeta one, without its highest empty orbitals. For the pair it's the lowest over the configurations that are lowest in r²SCAN, ωB97M-V or MP2. A run with an amplitude over 0.6 has broken down, and isn't counted, for the pair or for an atom. CCSD(T) also needs the same Hartree–Fock determinant in both bases. So under 100 eV it isn't given where a jump in the difference between their MP2 correlation energies suggests otherwise, as at about 0.2% of points. MP2 and CCSD(T) correlate the outer 28 of the 92 electrons, and are given only at distances where a gap still lies between those and the rest. In MP2 tests of four heavy pairs that freeze shallow shells, that raised the repulsion by up to 4% at 20 to 110 eV, and by up to 16% at a few eV.", "formulas": "ZBL, Kr–C and Molière aren't calculations of this pair. They're the general screened Coulomb formulas that simulators of sputtering and implantation use, with the last two on Firsov's screening length, as in SDTrimSP's manual (Mutzke et al., report IPP 2019-02).", "numerical_checks": "A sample of 89 pairs was searched again, about twice as widely. Atoms with open d shells are the hardest to search, and there is one such atom in 39 of those pairs, and two in 14. Of the sample's 1845 distances, the second search was over 0.05 eV lower at 5 (at worst by 0.08 eV, for Mg–La at 2.2 Å, or 4% of its energy of 2.11 eV), and the first at 4 (at worst by 0.12 eV, for Br–Zr at 2 Å, or 7.1% of its energy of -1.67 eV). At 24 test geometries of 12 pairs, a much finer grid, exact integrals on the same density, and dropping fewer nearly dependent functions each moved r²SCAN's repulsion by at most 0.004 eV, and at most 0.7%.", "lab_check": "This sort of pair hasn't been checked against measurements, which we have only for pairs of noble gases. Pairs of noble gases missed our check against 26 curves of 14 pairs, which were fitted to the scattering of fast beams between 1954 and 1974, and mostly come from one review (Leonas, Sov. Phys. Usp. 15, 266 (1973)). At the middles of those curves, from 0.4 to 78 eV, r²SCAN's closest approach is off by a mean 5.4% (the mark was 5%, the signed mean is +3.7% and the worst 13%), CCSD(T)'s by 5.4% and the ZBL formula's by 9.7%. In its changes between pairs, of a mean 0.61 Å, r²SCAN is off by 21% (the mark was a third), with the right sign in 219 of the 222 over 0.1 Å.", "doubts": ["All the methods lack spin–orbit coupling, which is strong in Pb. In rough tests of six pairs with W, Pt, Pb or Bi (smeared r²SCAN without spin, in the double-zeta basis), it raised the repulsion by 8 to 48% at 2 to 5 eV, and moved it by up to 5% near 35 eV, and by at most 0.6% over 200 eV. So the last few eV are probably too low, and the free atom's spin needn't be the real one's."], "free_atoms_in_r²SCAN": {"Ne": {"spin": 0, "highest_filled_level_eV": -13.97}, "Pb": {"spin": 2, "highest_filled_level_eV": -4.2}}, "energies_eV": [{"distance_Å": 0.25, "r²SCAN": 7896.4, "LDA": 7883.1, "PBE0": 7894.1, "ωB97M-V": 7897.0, "Hartree–Fock": 7903.3, "ZBL": 8473.9, "Kr–C": 7865.1, "Molière": 7940.9}, {"distance_Å": 0.3, "r²SCAN": 5083.3, "LDA": 5072.6, "PBE0": 5081.5, "ωB97M-V": 5083.5, "Hartree–Fock": 5088.9, "ZBL": 5486.4, "Kr–C": 5086.9, "Molière": 5339.6}, {"distance_Å": 0.35, "r²SCAN": 3437.5, "LDA": 3427.7, "PBE0": 3436.0, "ωB97M-V": 3437.9, "Hartree–Fock": 3442.9, "MP2": 3438.6, "CCSD(T)": 3439.3, "ZBL": 3708.4, "Kr–C": 3427.9, "Molière": 3755.9}, {"distance_Å": 0.4, "r²SCAN": 2415.5, "LDA": 2406.7, "PBE0": 2414.2, "ωB97M-V": 2416.0, "Hartree–Fock": 2420.1, "MP2": 2417.1, "CCSD(T)": 2417.4, "ZBL": 2592.2, "Kr–C": 2384.0, "Molière": 2726.0}, {"distance_Å": 0.45, "r²SCAN": 1739.7, "LDA": 1731.8, "PBE0": 1738.5, "ωB97M-V": 1740.3, "Hartree–Fock": 1744.3, "MP2": 1741.6, "CCSD(T)": 1741.9, "ZBL": 1861.7, "Kr–C": 1700.6, "Molière": 2023.4}, {"distance_Å": 0.5, "r²SCAN": 1273.3, "LDA": 1266.4, "PBE0": 1272.2, "ωB97M-V": 1273.9, "Hartree–Fock": 1277.3, "MP2": 1275.1, "CCSD(T)": 1275.3, "ZBL": 1366.8, "Kr–C": 1238.9, "Molière": 1526.9}, {"distance_Å": 0.6, "r²SCAN": 711.1, "LDA": 705.4, "PBE0": 710.2, "ωB97M-V": 711.5, "Hartree–Fock": 714.9, "MP2": 712.4, "CCSD(T)": 712.6, "ZBL": 776.0, "Kr–C": 691.8, "Molière": 900.5}, {"distance_Å": 0.7, "r²SCAN": 420.3, "LDA": 415.7, "PBE0": 419.5, "ωB97M-V": 420.5, "Hartree–Fock": 423.1, "MP2": 421.2, "CCSD(T)": 421.3, "ZBL": 464.3, "Kr–C": 407.1, "Molière": 548.3}, {"distance_Å": 0.8, "r²SCAN": 261.1, "LDA": 257.2, "PBE0": 260.4, "ωB97M-V": 261.2, "Hartree–Fock": 263.5, "MP2": 261.7, "CCSD(T)": 261.8, "ZBL": 288.7, "Kr–C": 249.1, "Molière": 341.3}, {"distance_Å": 0.9, "r²SCAN": 168.3, "LDA": 165.2, "PBE0": 167.8, "ωB97M-V": 168.7, "Hartree–Fock": 170.5, "MP2": 169.0, "CCSD(T)": 169.1, "ZBL": 185.0, "Kr–C": 156.9, "Molière": 216.0}, {"distance_Å": 1.0, "r²SCAN": 109.1, "LDA": 106.4, "PBE0": 108.8, "ωB97M-V": 109.4, "Hartree–Fock": 111.1, "MP2": 109.4, "CCSD(T)": 109.7, "ZBL": 121.5, "Kr–C": 101.0, "Molière": 138.4}, {"distance_Å": 1.1, "r²SCAN": 69.75, "LDA": 67.71, "PBE0": 69.56, "ωB97M-V": 69.99, "Hartree–Fock": 71.21, "MP2": 69.96, "CCSD(T)": 70.12, "ZBL": 81.54, "Kr–C": 66.1, "Molière": 89.56}, {"distance_Å": 1.2, "r²SCAN": 44.59, "LDA": 43.05, "PBE0": 44.52, "ωB97M-V": 44.81, "Hartree–Fock": 45.62, "MP2": 44.77, "CCSD(T)": 44.84, "ZBL": 55.73, "Kr–C": 43.82, "Molière": 58.45}, {"distance_Å": 1.3, "r²SCAN": 28.63, "LDA": 27.45, "PBE0": 28.64, "ωB97M-V": 28.84, "Hartree–Fock": 29.4, "MP2": 28.8, "CCSD(T)": 28.83, "ZBL": 38.73, "Kr–C": 29.35, "Molière": 38.42}, {"distance_Å": 1.4, "r²SCAN": 18.51, "LDA": 17.57, "PBE0": 18.57, "ωB97M-V": 18.7, "Hartree–Fock": 19.13, "MP2": 18.67, "CCSD(T)": 18.68, "ZBL": 27.34, "Kr–C": 19.81, "Molière": 25.4}, {"distance_Å": 1.5, "r²SCAN": 12.04, "LDA": 11.28, "PBE0": 12.14, "ωB97M-V": 12.22, "Hartree–Fock": 12.59, "MP2": 12.21, "CCSD(T)": 12.2, "ZBL": 19.57, "Kr–C": 13.46, "Molière": 16.88}, {"distance_Å": 1.6, "r²SCAN": 7.87, "LDA": 7.247, "PBE0": 7.989, "ωB97M-V": 8.041, "Hartree–Fock": 8.387, "MP2": 8.039, "CCSD(T)": 8.037, "ZBL": 14.2, "Kr–C": 9.193, "Molière": 11.27}, {"distance_Å": 1.8, "r²SCAN": 3.385, "LDA": 2.946, "PBE0": 3.517, "ωB97M-V": 3.527, "Hartree–Fock": 3.851, "MP2": 3.547, "CCSD(T)": 3.551, "ZBL": 7.731, "Kr–C": 4.345, "Molière": 5.077}, {"distance_Å": 2.0, "r²SCAN": 1.437, "LDA": 1.122, "PBE0": 1.559, "ωB97M-V": 1.548, "Hartree–Fock": 1.834, "MP2": 1.576, "CCSD(T)": 1.587, "ZBL": 4.379, "Kr–C": 2.082, "Molière": 2.316}, {"distance_Å": 2.2, "r²SCAN": 0.58, "LDA": 0.356, "PBE0": 0.682, "ωB97M-V": 0.661, "Hartree–Fock": 0.895, "MP2": 0.689, "CCSD(T)": 0.701, "ZBL": 2.56, "Kr–C": 1.008, "Molière": 1.067}, {"distance_Å": 2.4, "r²SCAN": 0.206, "LDA": 0.051, "PBE0": 0.287, "ωB97M-V": 0.264, "Hartree–Fock": 0.442, "MP2": 0.286, "CCSD(T)": 0.296, "ZBL": 1.534, "Kr–C": 0.492, "Molière": 0.496}, {"distance_Å": 2.6, "r²SCAN": 0.05, "LDA": -0.055, "PBE0": 0.111, "ωB97M-V": 0.091, "Hartree–Fock": 0.219, "MP2": 0.105, "CCSD(T)": 0.112, "ZBL": 0.937, "Kr–C": 0.242, "Molière": 0.232}, {"distance_Å": 2.8, "r²SCAN": -0.01, "LDA": -0.079, "PBE0": 0.035, "ωB97M-V": 0.018, "Hartree–Fock": 0.108, "MP2": 0.028, "CCSD(T)": 0.032, "ZBL": 0.581, "Kr–C": 0.12, "Molière": 0.109}], "closest_approach": {"about": "The turning point of a head-on collision with that energy in the centre-of-mass frame, by interpolating each method's energies.", "values": [{"energy_eV": 1, "distance_Å": {"r²SCAN": 2.082, "LDA": 2.022, "PBE0": 2.108, "ωB97M-V": 2.104, "Hartree–Fock": 2.169, "MP2": 2.111, "CCSD(T)": 2.114, "ZBL": 2.573, "Kr–C": 2.202, "Molière": 2.217}, "formulas'_errors_in_%_of_r²SCAN's_distance": {"ZBL": 23.6, "Kr–C": 5.8, "Molière": 6.5}, "of_the_methods_but_Hartree–Fock": {"spread_in_%_of_r²SCAN's_distance": 4.4, "against_ZBL": "all stop the atoms closer together"}}, {"energy_eV": 3, "distance_Å": {"r²SCAN": 1.829, "LDA": 1.796, "PBE0": 1.839, "ωB97M-V": 1.839, "Hartree–Fock": 1.866, "MP2": 1.841, "CCSD(T)": 1.842, "ZBL": 2.14, "Kr–C": 1.9, "Molière": 1.934}, "formulas'_errors_in_%_of_r²SCAN's_distance": {"ZBL": 17.0, "Kr–C": 3.9, "Molière": 5.8}, "of_the_methods_but_Hartree–Fock": {"spread_in_%_of_r²SCAN's_distance": 2.5, "against_ZBL": "all stop the atoms closer together"}}, {"energy_eV": 10, "distance_Å": {"r²SCAN": 1.544, "LDA": 1.527, "PBE0": 1.546, "ωB97M-V": 1.548, "Hartree–Fock": 1.556, "MP2": 1.548, "CCSD(T)": 1.548, "ZBL": 1.714, "Kr–C": 1.578, "Molière": 1.63}, "formulas'_errors_in_%_of_r²SCAN's_distance": {"ZBL": 11.0, "Kr–C": 2.2, "Molière": 5.6}, "of_the_methods_but_Hartree–Fock": {"spread_in_%_of_r²SCAN's_distance": 1.3, "against_ZBL": "all stop the atoms closer together"}}, {"energy_eV": 30, "distance_Å": {"r²SCAN": 1.289, "LDA": 1.28, "PBE0": 1.289, "ωB97M-V": 1.291, "Hartree–Fock": 1.295, "MP2": 1.291, "CCSD(T)": 1.291, "ZBL": 1.373, "Kr–C": 1.294, "Molière": 1.36}, "formulas'_errors_in_%_of_r²SCAN's_distance": {"ZBL": 6.5, "Kr–C": 0.4, "Molière": 5.4}, "of_the_methods_but_Hartree–Fock": {"spread_in_%_of_r²SCAN's_distance": 0.8, "against_ZBL": "all stop the atoms closer together"}}, {"energy_eV": 100, "distance_Å": {"r²SCAN": 1.02, "LDA": 1.014, "PBE0": 1.019, "ωB97M-V": 1.02, "Hartree–Fock": 1.024, "MP2": 1.02, "CCSD(T)": 1.021, "ZBL": 1.048, "Kr–C": 1.002, "Molière": 1.074}, "formulas'_errors_in_%_of_r²SCAN's_distance": {"ZBL": 2.8, "Kr–C": -1.7, "Molière": 5.4}, "of_the_methods_but_Hartree–Fock": {"spread_in_%_of_r²SCAN's_distance": 0.7, "against_ZBL": "all stop the atoms closer together"}}, {"energy_eV": 300, "distance_Å": {"r²SCAN": 0.77, "LDA": 0.767, "PBE0": 0.769, "ωB97M-V": 0.77, "Hartree–Fock": 0.772, "MP2": 0.77, "CCSD(T)": 0.77, "ZBL": 0.792, "Kr–C": 0.761, "Molière": 0.828}, "formulas'_errors_in_%_of_r²SCAN's_distance": {"ZBL": 2.8, "Kr–C": -1.1, "Molière": 7.5}, "of_the_methods_but_Hartree–Fock": {"spread_in_%_of_r²SCAN's_distance": 0.4, "against_ZBL": "all stop the atoms closer together"}}, {"energy_eV": 1000, "distance_Å": {"r²SCAN": 0.54, "LDA": 0.539, "PBE0": 0.54, "ωB97M-V": 0.54, "Hartree–Fock": 0.541, "MP2": 0.54, "CCSD(T)": 0.54, "ZBL": 0.554, "Kr–C": 0.536, "Molière": 0.58}, "formulas'_errors_in_%_of_r²SCAN's_distance": {"ZBL": 2.5, "Kr–C": -0.9, "Molière": 7.3}, "of_the_methods_but_Hartree–Fock": {"spread_in_%_of_r²SCAN's_distance": 0.3, "against_ZBL": "all stop the atoms closer together"}}, {"energy_eV": 3000, "distance_Å": {"r²SCAN": 0.3688, "LDA": 0.3683, "PBE0": 0.3687, "ωB97M-V": 0.3688, "Hartree–Fock": 0.369, "MP2": 0.3689, "CCSD(T)": 0.3689, "ZBL": 0.3791, "Kr–C": 0.3679, "Molière": 0.3846}, "formulas'_errors_in_%_of_r²SCAN's_distance": {"ZBL": 2.8, "Kr–C": -0.2, "Molière": 4.3}, "of_the_methods_but_Hartree–Fock": {"spread_in_%_of_r²SCAN's_distance": 0.2, "against_ZBL": "all stop the atoms closer together"}}]}, "momentum_transfer_cross_section": {"about": "The classical scattering integral of 1 − cos θ over the impact area, at that energy in the centre-of-mass frame, by our own quadrature. A calculated curve counts only where it's positive, so the pair's attraction is left out. The nuclear stopping is the energy that the moving atom loses to one at rest, integrated over the impact area, and so is that area times half its loss in a head-on collision. It's for the elements' mean masses, and leaves out electronic stopping.", "values": [{"energy_eV": 100, "area_Å²": {"r²SCAN": 3.78, "LDA": 3.74, "PBE0": 3.78, "ωB97M-V": 3.79, "Hartree–Fock": 3.81, "MP2": 3.79, "CCSD(T)": 3.79, "ZBL": 4.07, "Kr–C": 3.7, "Molière": 4.2}, "formulas'_errors_in_%_of_r²SCAN's_area": {"ZBL": 7.6, "Kr–C": -2.1, "Molière": 10.9}, "nuclear_stopping": {"Ne on Pb": {"energy_in_the_laboratory_eV": 110, "eV_Å²": {"r²SCAN": 67.2, "ZBL": 72.3}}, "Pb on Ne": {"energy_in_the_laboratory_eV": 1127, "eV_Å²": {"r²SCAN": 690.0, "ZBL": 742.0}}}}, {"energy_eV": 300, "area_Å²": {"r²SCAN": 2.29, "LDA": 2.27, "PBE0": 2.28, "ωB97M-V": 2.29, "Hartree–Fock": 2.3, "MP2": 2.29, "CCSD(T)": 2.29, "ZBL": 2.39, "Kr–C": 2.21, "Molière": 2.59}, "formulas'_errors_in_%_of_r²SCAN's_area": {"ZBL": 4.6, "Kr–C": -3.4, "Molière": 13.2}, "nuclear_stopping": {"Ne on Pb": {"energy_in_the_laboratory_eV": 329, "eV_Å²": {"r²SCAN": 122.0, "ZBL": 127.0}}, "Pb on Ne": {"energy_in_the_laboratory_eV": 3380, "eV_Å²": {"r²SCAN": 1250.0, "ZBL": 1310.0}}}}, {"energy_eV": 1000, "area_Å²": {"r²SCAN": 1.16, "LDA": 1.16, "PBE0": 1.16, "ωB97M-V": 1.16, "Hartree–Fock": 1.17, "MP2": 1.16, "CCSD(T)": 1.16, "ZBL": 1.22, "Kr–C": 1.14, "Molière": 1.35}, "formulas'_errors_in_%_of_r²SCAN's_area": {"ZBL": 5.2, "Kr–C": -1.9, "Molière": 16.2}, "nuclear_stopping": {"Ne on Pb": {"energy_in_the_laboratory_eV": 1097, "eV_Å²": {"r²SCAN": 206.0, "ZBL": 217.0}}, "Pb on Ne": {"energy_in_the_laboratory_eV": 11268, "eV_Å²": {"r²SCAN": 2120.0, "ZBL": 2230.0}}}}, {"energy_eV": 3000, "area_Å²": {"r²SCAN": 0.572, "LDA": 0.571, "PBE0": 0.572, "ωB97M-V": 0.572, "Hartree–Fock": 0.573, "MP2": 0.573, "CCSD(T)": 0.573, "ZBL": 0.601, "Kr–C": 0.565, "Molière": 0.642}, "formulas'_errors_in_%_of_r²SCAN's_area": {"ZBL": 5.0, "Kr–C": -1.3, "Molière": 12.2}, "nuclear_stopping": {"Ne on Pb": {"energy_in_the_laboratory_eV": 3292, "eV_Å²": {"r²SCAN": 305.0, "ZBL": 320.0}}, "Pb on Ne": {"energy_in_the_laboratory_eV": 33803, "eV_Å²": {"r²SCAN": 3130.0, "ZBL": 3280.0}}}}]}, "electronic_states": {"about": "In r²SCAN. The screening is the energy as a share of the bare nuclei's repulsion. The spin is the excess of electrons with one spin over those with the other, or 2S. Where S² is well over S(S + 1), the determinant mixes several spin states, and its spin needn't be the true ground state's. Other methods' spins are given where their lowest configuration's differs. A dipole is positive if the second atom's end is. The next configuration's energy is over the lowest's, and is given only where one that was run lies within 1 eV. It has to differ in its numbers of σ, π, δ or φ electrons, or of doubly filled orbitals.", "values": [{"distance_Å": 0.25, "screening": 0.167, "electrons": "33 σ, 39 π, 16 δ, 4 φ", "spin": 2, "S²": 2.01, "highest_filled_level_eV": -1.81, "dipole_D": -4.79, "spin_in_other_methods": {"Hartree–Fock": 4}, "next_configuration_eV": 0.39, "starts_tried": 16}, {"distance_Å": 0.3, "screening": 0.129, "electrons": "32 σ, 40 π, 16 δ, 4 φ", "spin": 0, "S²": 0.0, "highest_filled_level_eV": -3.1, "dipole_D": -4.74, "next_configuration_eV": 0.42, "starts_tried": 12}, {"distance_Å": 0.35, "screening": 0.102, "electrons": "33 σ, 39 π, 16 δ, 4 φ", "spin": 2, "S²": 2.01, "highest_filled_level_eV": -4.11, "dipole_D": -1.5, "next_configuration_eV": 0.18, "starts_tried": 11}, {"distance_Å": 0.4, "screening": 0.0818, "electrons": "33 σ, 39 π, 16 δ, 4 φ", "spin": 2, "S²": 2.01, "highest_filled_level_eV": -4.21, "dipole_D": -1.56, "next_configuration_eV": 0.06, "starts_tried": 11}, {"distance_Å": 0.45, "screening": 0.0663, "electrons": "33 σ, 39 π, 16 δ, 4 φ", "spin": 2, "S²": 2.01, "highest_filled_level_eV": -4.6, "dipole_D": -0.45, "next_configuration_eV": 0.8, "starts_tried": 11}, {"distance_Å": 0.5, "screening": 0.0539, "electrons": "33 σ, 39 π, 16 δ, 4 φ", "spin": 2, "S²": 2.01, "highest_filled_level_eV": -5.45, "dipole_D": 0.87, "next_configuration_eV": 0.92, "starts_tried": 10}, {"distance_Å": 0.6, "screening": 0.0361, "electrons": "32 σ, 40 π, 16 δ, 4 φ", "spin": 0, "S²": 0.0, "highest_filled_level_eV": -5.37, "dipole_D": -1.26, "starts_tried": 8}, {"distance_Å": 0.7, "screening": 0.0249, "electrons": "32 σ, 40 π, 16 δ, 4 φ", "spin": 0, "S²": 0.0, "highest_filled_level_eV": -5.12, "dipole_D": -0.25, "starts_tried": 7}, {"distance_Å": 0.8, "screening": 0.0177, "electrons": "32 σ, 40 π, 16 δ, 4 φ", "spin": 0, "S²": 0.0, "highest_filled_level_eV": -4.71, "dipole_D": -0.3, "starts_tried": 8}, {"distance_Å": 0.9, "screening": 0.0128, "electrons": "33 σ, 39 π, 16 δ, 4 φ", "spin": 2, "S²": 2.01, "highest_filled_level_eV": -4.2, "dipole_D": -3.63, "next_configuration_eV": 0.49, "starts_tried": 15}, {"distance_Å": 1.0, "screening": 0.00924, "electrons": "34 σ, 38 π, 16 δ, 4 φ", "spin": 2, "S²": 2.01, "highest_filled_level_eV": -3.93, "dipole_D": -5.82, "next_configuration_eV": 0.5, "starts_tried": 16}, {"distance_Å": 1.1, "screening": 0.0065, "electrons": "34 σ, 38 π, 16 δ, 4 φ", "spin": 2, "S²": 2.01, "highest_filled_level_eV": -4.49, "dipole_D": -4.8, "starts_tried": 14}, {"distance_Å": 1.2, "screening": 0.00453, "electrons": "34 σ, 38 π, 16 δ, 4 φ", "spin": 2, "S²": 2.01, "highest_filled_level_eV": -4.15, "dipole_D": -4.21, "starts_tried": 11}, {"distance_Å": 1.3, "screening": 0.00315, "electrons": "34 σ, 38 π, 16 δ, 4 φ", "spin": 2, "S²": 2.01, "highest_filled_level_eV": -3.97, "dipole_D": -3.82, "starts_tried": 10}, {"distance_Å": 1.4, "screening": 0.00219, "electrons": "34 σ, 38 π, 16 δ, 4 φ", "spin": 2, "S²": 2.01, "highest_filled_level_eV": -3.88, "dipole_D": -3.49, "starts_tried": 10}, {"distance_Å": 1.5, "screening": 0.00153, "electrons": "34 σ, 38 π, 16 δ, 4 φ", "spin": 2, "S²": 2.01, "highest_filled_level_eV": -3.84, "dipole_D": -3.17, "starts_tried": 10}, {"distance_Å": 1.6, "screening": 0.00107, "electrons": "34 σ, 38 π, 16 δ, 4 φ", "spin": 2, "S²": 2.01, "highest_filled_level_eV": -3.84, "dipole_D": -2.85, "starts_tried": 10}, {"distance_Å": 1.8, "screening": 0.000516, "electrons": "34 σ, 38 π, 16 δ, 4 φ", "spin": 2, "S²": 2.01, "highest_filled_level_eV": -3.88, "dipole_D": -2.21, "starts_tried": 10}, {"distance_Å": 2.0, "screening": 0.000243, "electrons": "34 σ, 38 π, 16 δ, 4 φ", "spin": 2, "S²": 2.01, "highest_filled_level_eV": -3.94, "dipole_D": -1.63, "starts_tried": 10}, {"distance_Å": 2.2, "screening": 0.000108, "electrons": "34 σ, 38 π, 16 δ, 4 φ", "spin": 2, "S²": 2.01, "highest_filled_level_eV": -4.01, "dipole_D": -1.16, "starts_tried": 10}, {"distance_Å": 2.4, "screening": 4.19e-05, "electrons": "34 σ, 38 π, 16 δ, 4 φ", "spin": 2, "S²": 2.0, "highest_filled_level_eV": -4.07, "dipole_D": -0.8, "next_configuration_eV": 0.73, "starts_tried": 10}, {"distance_Å": 2.6, "screening": 1.1e-05, "electrons": "34 σ, 38 π, 16 δ, 4 φ", "spin": 2, "S²": 2.0, "highest_filled_level_eV": -4.11, "dipole_D": -0.54, "next_configuration_eV": 0.48, "starts_tried": 10}, {"distance_Å": 2.8, "screening": -2.27e-06, "electrons": "34 σ, 38 π, 16 δ, 4 φ", "spin": 2, "S²": 2.0, "highest_filled_level_eV": -4.15, "dipole_D": -0.36, "next_configuration_eV": 0.31, "starts_tried": 10}]}, "convergence_with_the_basis": [{"distance_Å": 0.35, "r²SCAN_eV": {"double_zeta": 3467.6, "triple_zeta": 3437.5, "quadruple_zeta": 3434.4}, "triple_over_quadruple_in_%": 0.1}, {"distance_Å": 0.8, "r²SCAN_eV": {"double_zeta": 265.1, "triple_zeta": 261.1, "quadruple_zeta": 260.3}, "triple_over_quadruple_in_%": 0.3}, {"distance_Å": 1.3, "r²SCAN_eV": {"double_zeta": 29.02, "triple_zeta": 28.63, "quadruple_zeta": 28.6}, "triple_over_quadruple_in_%": 0.1}, {"distance_Å": 1.8, "r²SCAN_eV": {"double_zeta": 3.457, "triple_zeta": 3.385, "quadruple_zeta": 3.375}, "triple_over_quadruple_in_%": 0.3}], "against_VASP": {"about": "How close VASP's PAW files can come. These are other runs than those above: r²SCAN without spin and with Fermi smearing of 0.3 eV, for the pair and its atoms, so that both codes treat spin and occupations alike. The values are free energies. VASP had its PBE-made files, a cubic box of 11 Å and the stated cutoff. Its error is against PySCF with all electrons, and includes those of its frozen cores, its overlapping spheres, its cutoff and its box, and that of PySCF's basis. The box's reached 3.5% in tests with Cs, at 3 eV. VASP's error is given as a percentage only where the all-electron repulsion is over 3 eV. A null is a run that didn't converge or finish, as VASP's may not where its spheres overlap far.", "values": [{"distance_Å": 0.9, "all_electrons_eV": 168.2, "VASP_eV": {"Ne and Pb at 400 eV": 71.04, "Ne and Pb_d at 400 eV": 108.8, "Ne_GW and Pb_sv_GW at 900 eV": 200.2}, "error_in_%": {"Ne and Pb at 400 eV": -57.8, "Ne and Pb_d at 400 eV": -35.3, "Ne_GW and Pb_sv_GW at 900 eV": 19.0}}, {"distance_Å": 1.0, "all_electrons_eV": 109.3, "VASP_eV": {"Ne and Pb at 400 eV": 44.83, "Ne and Pb_d at 400 eV": 66.96, "Ne_GW and Pb_sv_GW at 900 eV": 120.3}, "error_in_%": {"Ne and Pb at 400 eV": -59.0, "Ne and Pb_d at 400 eV": -38.7, "Ne_GW and Pb_sv_GW at 900 eV": 10.1}}, {"distance_Å": 1.1, "all_electrons_eV": 70.09, "VASP_eV": {"Ne and Pb at 400 eV": 28.73, "Ne and Pb_d at 400 eV": 44.04, "Ne_GW and Pb_sv_GW at 900 eV": 73.87}, "error_in_%": {"Ne and Pb at 400 eV": -59.0, "Ne and Pb_d at 400 eV": -37.2, "Ne_GW and Pb_sv_GW at 900 eV": 5.4}}, {"distance_Å": 1.2, "all_electrons_eV": 44.89, "VASP_eV": {"Ne and Pb at 400 eV": 19.4, "Ne and Pb_d at 400 eV": 30.94, "Ne_GW and Pb_sv_GW at 900 eV": 46.37}, "error_in_%": {"Ne and Pb at 400 eV": -56.8, "Ne and Pb_d at 400 eV": -31.1, "Ne_GW and Pb_sv_GW at 900 eV": 3.3}}, {"distance_Å": 1.3, "all_electrons_eV": 28.91, "VASP_eV": {"Ne and Pb at 400 eV": 14.17, "Ne and Pb_d at 400 eV": 22.6, "Ne_GW and Pb_sv_GW at 900 eV": 29.52}, "error_in_%": {"Ne and Pb at 400 eV": -51.0, "Ne and Pb_d at 400 eV": -21.8, "Ne_GW and Pb_sv_GW at 900 eV": 2.1}}, {"distance_Å": 1.4, "all_electrons_eV": 18.77, "VASP_eV": {"Ne and Pb at 400 eV": 11.05, "Ne and Pb_d at 400 eV": 16.52, "Ne_GW and Pb_sv_GW at 900 eV": 19.03}, "error_in_%": {"Ne and Pb at 400 eV": -41.1, "Ne and Pb_d at 400 eV": -12.0, "Ne_GW and Pb_sv_GW at 900 eV": 1.4}}, {"distance_Å": 1.5, "all_electrons_eV": 12.3, "VASP_eV": {"Ne and Pb at 400 eV": 8.831, "Ne and Pb_d at 400 eV": 11.8, "Ne_GW and Pb_sv_GW at 900 eV": 12.45}, "error_in_%": {"Ne and Pb at 400 eV": -28.2, "Ne and Pb_d at 400 eV": -4.0, "Ne_GW and Pb_sv_GW at 900 eV": 1.3}}, {"distance_Å": 1.6, "all_electrons_eV": 8.129, "VASP_eV": {"Ne and Pb at 400 eV": 6.913, "Ne and Pb_d at 400 eV": 8.178, "Ne_GW and Pb_sv_GW at 900 eV": 8.241}, "error_in_%": {"Ne and Pb at 400 eV": -15.0, "Ne and Pb_d at 400 eV": 0.6, "Ne_GW and Pb_sv_GW at 900 eV": 1.4}}, {"distance_Å": 1.8, "all_electrons_eV": 3.646, "VASP_eV": {"Ne and Pb at 400 eV": 3.658, "Ne and Pb_d at 400 eV": 3.754, "Ne_GW and Pb_sv_GW at 900 eV": 3.687}, "error_in_%": {"Ne and Pb at 400 eV": 0.3, "Ne and Pb_d at 400 eV": 3.0, "Ne_GW and Pb_sv_GW at 900 eV": 1.1}}, {"distance_Å": 2.0, "all_electrons_eV": 1.699, "VASP_eV": {"Ne and Pb at 400 eV": 1.656, "Ne and Pb_d at 400 eV": 1.746, "Ne_GW and Pb_sv_GW at 900 eV": 1.707}}, {"distance_Å": 2.2, "all_electrons_eV": 0.833, "VASP_eV": {"Ne and Pb at 400 eV": 0.766, "Ne and Pb_d at 400 eV": 0.852, "Ne_GW and Pb_sv_GW at 900 eV": 0.832}}]}, "notes_on_the_results": {"doubts": ["CCSD(T) gave no result at 0.3 Å, as it or its Hartree–Fock run didn't converge, or its frozen orbitals had no gap above them in the smaller basis."]}, "run_times": ["a free atom's levels in PySCF, in r²SCAN and then Hartree–Fock, to choose its frozen core, 2 runs (1 atoms): 2 to 9 s each on 16 vCPUs (AMD EPYC).", "all-electron runs of a free atom in PySCF: a search of its configurations in r²SCAN, and then LDA, PBE0, ωB97M-V, Hartree–Fock, MP2 and CCSD(T), 2 runs (1 atoms): 15 to 93 s each on 16 vCPUs (AMD EPYC).", "all-electron runs of the pair at each distance in PySCF: a search of its configurations in r²SCAN, and then LDA, PBE0, ωB97M-V, Hartree–Fock, MP2 and CCSD(T) (2 atoms): 3,586 s on 32 vCPUs (AMD EPYC).", "a search of the pair's configurations, in all-electron Hartree–Fock in PySCF (2 atoms): 1,088 s on 16 vCPUs (Intel Xeon).", "all-electron r²SCAN single points without spin in PySCF, of the pair and its atoms (2 atoms): 124 s on 16 vCPUs (AMD EPYC)."]}